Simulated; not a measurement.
{"formula": "CsK2CrO4", "space_group": "I-42m", "property": "Bader charges", "method": {"name": "r²SCAN+U (U = 1 eV on Cr), with Bader's analysis of the density", "program": "our DFT code", "known_error": "In our tests on over 100 crystals, our DFT code's and VASP's mean charges of an element differed by 0.01 e in the median, and by about 0.3 e at most, in perchlorates, where our DFT code's match a calculation with all the electrons."}, "notes": ["A Bader charge is not an oxidation state: in a salt it's usually smaller, and in an alloy it also counts how the atoms share the space.", "Our own script averages the atoms' charges, and gives any maximum of the density on a bond between two like atoms of a non-metal or metalloid to those atoms.", "The remaining notes are on the crystal's structure and ground state.", "r²SCAN+U can choose the wrong magnetic order, or give one to a crystal that really has none."], "caution": "The crystal's structure or ground state is in some doubt; see the notes after the results.", "structure": {"cell": {"a": 6.396, "c": 7.712}, "sites": [["Cs", "2a", 0, 0, 0], ["K", "4d", 0, 0.5, 0.25], ["Cr", "2b", 0, 0, 0.5], ["O", "8i", 0.1585, 0.1585, 0.38]], "relaxed_in": "r²SCAN+U (U = 1 eV on Cr)", "starting_structure": "a calculated one, made by putting other elements into a structure from the Materials Project or the Crystallography Open Database and relaxing it with the learned potential PET-OMat"}, "values": {"mean_charges_e": {"Cs": 0.85, "K": 0.85, "Cr": 2.07, "O": -1.16}, "mean_basin_volumes_Å3": {"Cs": 34.8, "K": 20.1, "Cr": 8.0, "O": 18.7}}, "ground_state": {"method": "r²SCAN+U", "program": "our DFT code", "energy_above_hull_meV_per_atom": 29, "magnetic_order": "ferromagnetic", "kind_of_order_is_decided_in_this_method": false}, "notes_on_the_results": {"notes": ["The remaining notes are on the crystal's structure and ground state.", "The magnetic order is undecided, since the lowest states are too close to rank with confidence.", "The gap depends on the order: in r²SCAN+U and on the same k-points, another state, with opposed spins and no net moment, has a gap that is 0.17 eV wider.", "In our tests on oxides of tetravalent or pentavalent Cr, so narrow a gap in r²SCAN with a U was typically a quarter of HSE06's. So it may be several times too narrow, though the only one that we could set against measurement was too wide."]}, "run_times": {"this_property": ["Our DFT code, r²SCAN+U single point with Bader charges (8 atoms, 256 k-points, spin-polarised): 42 s on 4 vCPUs (Intel Xeon)."]}}